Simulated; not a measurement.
{"formula": "Mg5CuAu6", "space_group": "Immm", "property": "orbital make-up of the electronic states", "method": {"name": "r²SCAN, with Löwdin's projections of the states", "program": "our DFT code", "known_error": "In our tests on 61 crystals, our DFT code and VASP agreed within 0.05 eV on a centre and 1 point on a share nine times in ten, but another choice of orbitals often changes a share by 10 to 60% of itself, and typically moves a centre by 0.1 eV, or by 0.3 for an early metal's d and 0.7 for a metal's p."}, "notes": ["Our DFT code projects the states on free atoms' orbitals, made orthogonal by Löwdin's method, and our own script averages over energy, so counts and shares are approximate.", "A shell's centre is the mean energy of the middle 80% of its filled states, over all its element's atoms, and its marks are the means around their 10% and 90% points. Its count includes its share of the bonds, so a formally empty shell has one too.", "Energies are from the Fermi level, and states are counted down to −12 eV. A shell may have gaps between its marks, so its centre is a mean and needn't be a level. Weight in a distant band can pull a mark far out, and the centre too.", "Densities of states are of both spins, and are converged to about 5%, except beside narrow peaks and in dips. Those at the Fermi level are averaged over about 0.1 eV, so beside a steep edge they take in its tail.", "These states are calculated without spin–orbit coupling, which would split Au 5d."], "caution": "Some of these results are doubtful; see the notes after them.", "values": {"filled_shells": {"Cu 3d": {"electrons_per_atom": 9.8, "centre_eV": -2.5, "lower_mark_eV": -4.3, "upper_mark_eV": -1.9}, "Au 5d": {"electrons_per_atom": 9.8, "centre_eV": -5.05, "lower_mark_eV": -6.2, "upper_mark_eV": -3.7}}, "states_at_the_fermi_level_per_eV_per_atom": 0.27, "mean_states_per_eV_per_atom_in_ranges_from_the_fermi_level": {"−1.5 to 0 eV": 0.28, "−0.3 to 0 eV": 0.25, "0 to 0.3 eV": 0.26, "0 to 1.5 eV": 0.25}, "shares_at_the_fermi_level_percent": {"Au 5d": 9, "Cu 3d": 3, "the rest": 88}, "states_at_the_fermi_level_per_eV_per_atom_of_its_element": {"Cu 3d": 0.092, "Au 5d": 0.048}}, "structure": {"cell": {"a": 4.576, "b": 6.473, "c": 13.708}, "sites": [["Mg", "2a", 0, 0, 0], ["Mg", "4i", 0, 0, 0.329], ["Mg", "4j", 0.5, 0, 0.1659], ["Cu", "2d", 0.5, 0, 0.5], ["Au", "4h", 0, 0.2381, 0.5], ["Au", "8l", 0, 0.2571, 0.1613]], "relaxed_in": "r²SCAN", "starting_structure": "a calculated one from the Alexandria database"}, "ground_state": {"method": "r²SCAN", "program": "our DFT code", "energy_above_hull_meV_per_atom": 12, "magnetic_order": "none"}, "notes_on_the_results": {"notes": ["Within 1.5 eV of the Fermi level the density of states, per eV and atom and averaged over about 0.1 eV, is highest (0.30) at −1.00 eV. Within 1.5 eV of the Fermi level it is lowest (0.23) at +1.45 eV.", "The rest of the states lies in shells that aren't named, such as most elements' outer s, or in no orbital, as between the atoms. At the Fermi level it is so large that the named shells are a poor description. Most metals' empty p shells aren't projected on, so their neighbours' counts and shares take in part of that weight."]}, "run_times": {"this_property": ["Our DFT code, r²SCAN single point with density of states (12 atoms, 8×8×8 k-mesh, 15×15×15 k-mesh for the density of states): 63 s on 16 vCPUs (AMD EPYC)."]}}